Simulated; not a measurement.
{"formula": "Sr2AlGeP", "space_group": "P2_1/m", "property": "point defect", "of": {"defect": "P vacancy"}, "method": {"name": "r²SCAN+rVV10 supercell at one k-point, searched from several starting structures in PBEsol, corrected for its size, and set against HSE06's band edges", "program": "VASP 6.6.1, with our DFT code for the band edges and the permittivity, and pydefect 0.10.1 for the correction", "known_error": "Seven anion vacancies' levels were 0.6 eV from measured ones on average; formation energies were 0.5 eV off for Schottky and Frenkel pairs, nearly all in halides, and a like calculation of neutral oxygen vacancies was 0.8 eV off."}, "notes": ["Charges from +3 to +1 were calculated, in a supercell of 50 atoms whose images lie 10.9 Å apart. There, at one mean-value k-point, away from Γ, VASP relaxed five defect structures with PBEsol, and then, with r²SCAN+rVV10, the best at each charge that the defect held. A relaxation stops, often at its first step in the second functional, once it is predicted to gain under 4 meV more in the first or 8 meV in the second, and that gain is counted. One that runs out of steps may have up to 50 meV left. The size correction (after Kumagai and Oba) uses a static permittivity of 17 to 22 by axis."], "caution": "Some of these results are doubtful; see the notes after them.", "values": {"host_band_gap_eV": 0.68, "stable_charges": [1, 0], "further_charges_may_be_stable": true, "transition_levels": [{"charges": "+1/0", "above_valence_band_eV": 0.67, "below_conduction_band_eV": 0.02, "kind": "shallow donor"}], "formation_energy_with_fermi_level_at_valence_band_top_eV": {"+2": 0.33, "+1": 0.06, "0": 0.73}, "formation_energy_with_fermi_level_in_mid_gap_eV": 0.4, "growth_for_these_energies": {"favours_the_defect": "most", "chemical_potentials_from_elements_at_0_K_eV": {"P": -2.02}, "in_equilibrium_with": ["the phases into which the crystal would decompose, in its place", "solid Sr₃Al₂Ge₂ from the Materials Project", "solid Sr₃AlP₃ (structure by analogy)", "solid SrGe from the Materials Project", "solid SrAlGe (structure by analogy)"]}, "opposite_growth": {"chemical_potentials_from_elements_at_0_K_eV": {"P": -1.98}, "in_equilibrium_with": ["the phases into which the crystal would decompose, in its place", "solid Sr₃Al₂Ge₄ from the Materials Project", "solid Sr₃AlP₃ (structure by analogy)", "solid SrGe from the Materials Project", "solid SrAlGe (structure by analogy)"], "adds_to_formation_energy_eV": 0.04}}, "structure": {"cell": {"a": 7.521, "b": 4.246, "c": 9.296, "beta": 107.16}, "sites": [["Sr", "2e", 0.176, 0.25, 0.4004], ["Sr", "2e", 0.2295, 0.25, 0.9625], ["Al", "2e", 0.5078, 0.25, 0.7311], ["Ge", "2e", 0.6812, 0.25, 0.3031], ["P", "2e", 0.8235, 0.25, 0.8238]], "relaxed_in": "r²SCAN+rVV10", "starting_structure": "a calculated one from the Alexandria database"}, "ground_state": {"method": "r²SCAN+rVV10", "program": "our DFT code", "energy_above_hull_meV_per_atom": 47, "magnetic_order": "none"}, "notes_on_the_results": {"notes": ["Aligned by the mean electrostatic potential, HSE06's valence-band top lies 0.20 eV below r²SCAN+rVV10's, and its conduction-band bottom 0.09 eV above r²SCAN+rVV10's, whose gap is 0.40 eV with the supercell's settings. Unless it is said below, a deep level stays put while those edges move, so its depth changes by that edge's shift.", "The level (+1/0) is shallow: no supercell had that charge, and a hydrogen-like model with a calculated band mass of 0.44 free-electron masses binds it by roughly 0.016 eV.", "At a charge of +1, its nearest Al (at first 2.27 Å away) moves about 0.25 Å inwards.", "These energies put the crystal 47 meV per atom above its competing phases of other formulas, so it is taken as level with them, which narrows the chemical potentials' range or fixes them.", "No run was made at a charge of 0, so a deeper state there isn't ruled out. No run was made at a negative charge, since the search stops where PBEsol shows no level of the defect's own for more electrons, so such a state isn't ruled out.", "These numbers aren't settled, and are only for information. With the Fermi level at the valence-band top, the formation energy came out at 1.35 eV at a charge of +3.", "The remaining notes are on the crystal's structure and ground state.", "In r²SCAN+rVV10, a gap as narrow as this crystal's is often half the real one, or less."]}, "run_times": {"this_property": ["Our DFT code, r²SCAN single point, 2 runs (10 atoms): 9 s (36 k-points) and 24 s (144 k-points) on 4 vCPUs (AMD EPYC).", "Our DFT code, r²SCAN single point with band energies (10 atoms, 84 k-points, bands at 142 k-points): 16 s on 16 vCPUs (AMD EPYC).", "Our DFT code, r²SCAN single point with band energies, 3 runs (10 atoms, 84 k-points): from 18 s to 19 s (both of those: bands at 30 k-points) on 4 vCPUs (AMD EPYC), summing to 55 s.", "Our DFT code, HSE06 single point with band energies (10 atoms, 48 k-points, bands at 4 k-points): 1.9 min on 16 vCPUs (Intel Xeon).", "Our DFT code, r²SCAN single point with band energies (10 atoms, 72 k-points, bands at 4 k-points): 12 s on 4 vCPUs (Intel Xeon).", "Our DFT code, r²SCAN DFPT Γ-point phonons, permittivity and Born charges with their ground state (10 atoms, 84 k-points, 360-point k-mesh for the density and further k-points of its own for the field's response): 4.4 min on 16 vCPUs (Intel Xeon).", "pydefect, finite-size charge corrections, 8 runs: 2 s each on 4 vCPUs (Intel Xeon), summing to 16 s.", "Its runs, timed or not, include those on the perfect crystal, and any on an element, but not those behind its hull of competing phases."]}}